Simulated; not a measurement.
{"material": "amorphous Ge₂₃As₇Se₃₉S₃₁", "nominal_atomic_percent": {"As": 7.0, "Ge": 23.0, "S": 31.0, "Se": 39.0}, "how_its_cells_were_made": "A learned potential (a NEP) cooled 6 melts of about 100 atoms (starting temperature 1200 K) at 0.7 K/ps, under 0.3 GPa, and another, PET-MAD, annealed them. VASP, in r²SCAN+rVV10 without spin, then relaxed each glass's atoms and volume at 0 K. The melts were cooled under a load, which was chosen to bring six trial glasses near their measured densities. So fast a quench leaves more disorder than a real glass has, and the composition may really crystallise or unmix.", "cell": "Number 4 of 6. One cell's values scatter about the glass's.", "atoms_in_the_cell": {"As": 8, "Ge": 23, "S": 31, "Se": 39}, "structure": {"method": "A learned potential's quench, last relaxed in r²SCAN+rVV10 by our DFT code.", "cubic_cell_side_angstrom": 14.367, "positions_angstrom": {"As": [[11.16, 2.34, 9.36], [2.17, 4.88, 2.56], [9.97, 13.93, 1.16], [11.77, 9.65, 4.97], [0.14, 9.88, 1.26], [7.95, 4.68, 4.94], [8.18, 13.98, 4.12], [8.06, 13.38, 13.99]], "Ge": [[4.03, 14.31, 10.69], [2.83, 11.83, 7.06], [0.22, 6.63, 0.64], [5.44, 4.61, 10.4], [3.83, 2.31, 2.11], [5.41, 1.48, 8.59], [11.98, 3.13, 6.03], [11.43, 13.84, 12.54], [5.0, 13.66, 5.9], [5.16, 8.05, 10.91], [0.79, 4.76, 6.86], [11.17, 8.51, 10.22], [4.67, 14.24, 13.93], [13.61, 7.72, 12.31], [10.37, 14.34, 6.84], [9.26, 7.44, 5.47], [12.47, 6.39, 4.75], [2.75, 6.3, 9.09], [11.5, 11.92, 9.21], [10.03, 2.27, 12.75], [8.64, 9.82, 10.34], [8.98, 6.58, 0.26], [6.49, 5.9, 13.27]], "S": [[9.29, 8.09, 9.1], [3.24, 4.66, 10.52], [5.9, 1.26, 6.43], [12.11, 8.05, 3.31], [8.7, 13.04, 6.11], [6.22, 0.08, 10.13], [6.12, 3.87, 12.4], [1.33, 8.05, 1.96], [6.38, 6.56, 9.84], [14.31, 11.36, 4.36], [8.89, 6.3, 3.6], [8.4, 6.7, 12.47], [6.34, 3.51, 8.7], [12.11, 1.53, 13.14], [4.82, 8.04, 3.78], [2.18, 2.82, 3.53], [9.48, 0.96, 8.62], [12.27, 6.71, 10.81], [3.66, 1.22, 12.47], [0.56, 5.91, 8.79], [10.26, 9.68, 11.9], [11.25, 7.0, 6.52], [6.39, 10.27, 1.88], [9.44, 8.62, 1.07], [11.02, 1.28, 5.18], [4.66, 9.18, 2.05], [3.25, 1.18, 8.98], [3.81, 6.15, 7.15], [7.01, 5.84, 1.06], [6.75, 0.69, 0.23], [0.09, 4.67, 1.64]], "Se": [[7.54, 6.34, 6.66], [12.75, 13.31, 10.72], [6.35, 10.15, 10.76], [2.69, 13.58, 5.42], [7.67, 9.63, 0.19], [10.86, 4.18, 7.83], [11.37, 12.35, 14.34], [4.93, 12.16, 13.06], [3.56, 4.16, 0.66], [9.06, 3.12, 0.35], [1.1, 6.36, 12.8], [11.76, 4.27, 3.98], [3.04, 12.15, 10.78], [12.17, 11.65, 3.67], [9.12, 11.96, 9.35], [3.06, 4.15, 6.6], [1.4, 10.27, 13.6], [12.63, 9.85, 8.95], [5.66, 4.48, 4.25], [5.12, 12.06, 7.65], [12.26, 12.99, 7.24], [3.09, 8.53, 9.84], [12.5, 7.58, 0.06], [1.25, 11.55, 2.58], [1.45, 12.26, 8.93], [14.18, 2.61, 6.75], [14.11, 10.04, 11.94], [2.49, 9.65, 6.13], [9.33, 9.76, 5.13], [9.79, 3.65, 10.86], [9.12, 0.09, 11.97], [5.97, 2.38, 3.16], [4.79, 9.39, 5.5], [9.11, 12.27, 2.65], [0.42, 6.39, 5.17], [6.05, 12.94, 3.91], [3.35, 0.1, 1.52], [10.68, 4.88, 0.48], [4.66, 7.39, 13.11]]}}, "density": {"method": "The volume that VASP's r²SCAN+rVV10 gave after the learned potential's quench.", "known_error": "It was about 4% under the measured density in 32 chalcogenide glasses and films.", "g_per_cm3": 3.55}, "thermal_conductivity": {"method": "Calculated by the harmonic theory of Allen and Feldman, in r²SCAN+rVV10 without spin, by our plane-wave PAW DFT code. That relaxed the cell's atoms again at its volume, to 0.003 eV/Å, and found its force constants by perturbation theory, at 300 eV and Γ. They were interpolated to 4×4×4 wavevectors, with the long-ranged forces of the Born charges. A mode's diffusivity sums its couplings to the others by the heat flux, and we gave that sum's delta function a Gaussian's standard deviation of 0.49 meV, which is four spacings of the lower half of the modes. The modes have Bose–Einstein statistics, and the structure is frozen at every temperature. Anharmonicity, the long free paths of sound waves, any electrons' heat and a film's interfaces are left out.", "known_error": "It usually reads low, and it failed its check on changes. For about 35 chalcogenide glasses and films at room temperature, it gave a median of about 0.75 of the measured value, and 0.6 to 1.15 for eight in ten. Most bulk selenides read about 0.7, as did Ge₂Sb₂Te₅, the best-measured film, while one laboratory's films and two Te-rich glasses mostly read high. It followed the changes among bulk Ge–Ga–Se glasses, but among like tellurides it did worse than assuming none. Other temperatures are unchecked, and many such glasses soften or crystallise below 600 K.", "at_300_k_w_per_m_k": 0.138, "along_x_y_and_z_at_300_k_w_per_m_k": [0.12, 0.131, 0.162], "by_temperature_w_per_m_k": {"100 K": 0.12, "150 K": 0.13, "200 K": 0.134, "250 K": 0.136, "300 K": 0.138, "400 K": 0.139, "500 K": 0.14, "600 K": 0.141}}, "dielectric_response": {"method": "Perturbation theory in r²SCAN+rVV10 by our DFT code, on one shifted k-point, with the ions' part from the harmonic modes at Γ. One soft mode can dominate that part in a cell.", "known_error": "These weren't checked against measurements, and defect levels in a quenched cell's gap can inflate them. In 99 chalcogenide cells the electronic constant was a median 6% above that of a method in VASP, and the static one 9%.", "electronic_dielectric_constant": 5.54, "static_dielectric_constant": 7.43, "mean_born_charges_e": {"As": 1.56, "Ge": 2.43, "S": -1.17, "Se": -0.83}}, "run_times": ["r²SCAN+rVV10 relaxation, perturbation theory with a field and Allen–Feldman sums in our DFT code (101 atoms): 910 s on 16 vCPUs (AMD EPYC)."]}